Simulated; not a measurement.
{"material": "amorphous Si₀.₆La₀.₄O₁.₈ on InGaAs₂", "family": "amorphous insulators on silicon, germanium and other cubic channels", "design": {"channel": "InGaAs2", "host": "Si", "guest": "La", "share": 0.4, "nitrogen": 0}, "what": "one periodic stack of amorphous Si₀.₆La₀.₄O₁.₈ and InGaAs₂(001), with two interfaces", "formula": "Ga24In24La20As40O102Si30", "method": "A stack is periodic, with two abrupt interfaces on InGaAs₂(001), and has no native oxide, interlayer, hydrogen or fixed charge. Both of the channel's faces end in Ga and In. The insulator has just enough extra anions to take the electrons of the faces' cut bonds. The channel is an unstrained, ordered cell of eight atoms, and not a random alloy. The insulator was melted and quenched between the faces by the learned potential PET-MAD, with every mass set to 25 u, under restraints that keep the channel whole, its back bonds free of anions, the anions apart and the film unpolarised. Then r²SCAN relaxed it for up to about eight steps at one k-point, with the channel's inner planes held, and lined up the two sides by the potentials at their atoms. The insulator's edges are medians over 6 cells of the glass alone, which PET-MAD quenched and r²SCAN relaxed. They are from PBE0 with 1/ε∞ of exact exchange, in one snapshot of PET-MAD's zero-point and 300 K vibrations. The channel's edges are HSE06's at r²SCAN's lattice, with the valence edge raised as spin–orbit coupling raises r²SCAN's. The code is our DFT code, but for the channel's lattice and spin–orbit shift and the glass's ε∞, which are VASP's.", "check_against_measurements": {"summary": "This method failed its check, against internal photoemission from one group on 12 channels and photoemission from seven groups on silicon. Between channels, a change in the insulator's conduction edge over the channel's valence edge was 0.68 eV off (root mean square), where 0.5 was allowed and predicting no change gives 0.70. A change of insulator was 0.69 eV off for electrons, against 0.64, and 0.87 for holes, against 0.92. Without silica, both were about twice as far off as predicting no change. Against internal photoemission, the conduction edges of insulators other than silica lay 0.5 eV too low on silicon, on average, and 0.5 eV too high on germanium. Barriers for holes were 0.7 eV too high on average, and Al₂O₃'s and HfO₂'s on silicon 0.9 to 2.3 eV too high. Nine of the alloy channels weren't compared, SiGe among them. The channel's gap, which the barrier for electrons subtracts, is unchecked, as are the density, the permittivity and the bonds.", "properties": {}}, "caveats": ["The potential feels no long-range field, and it sets where the ions near the interface end up, and so the interface's dipole. Melting eight pairs again in r²SCAN moved their mean barriers by up to 0.7 eV, and the standard errors leave that out.", "A stack has a gap if r²SCAN gives it over 0.3 eV at its one k-point. The others are averaged in, and the mean is unsound if they are the majority.", "By our own rule, a cell is partly crystallised if its cations' strongest Bragg peak is over half a perfect crystal's. Glassy ones have 0.15 to 0.4 of it, and some lie between.", "The hybrid's gaps of these glasses can miss those of real films by about 2 eV either way. Silica's is 9.9 eV against a measured 8.9 (Afanas'ev and Stesmans, 2000)."], "this_stack": {"electron_barrier_ev": 4.075, "hole_barrier_ev": 2.758, "r2scan_gap_at_one_k_point_ev": 1.489}, "mean_of_all_stacks": {"electron_barrier_ev": 3.786, "hole_barrier_ev": 3.048, "percent_with_a_gap": 100.0}, "partly_crystallised": false, "strongest_bragg_peak_of_the_cations": 0.196, "mean_atom_of_the_channel_faces": {"bonds_to_insulator_anions": 2.062, "bonds_to_insulator_cations": 0.0, "bonds_along_the_face": 0.0, "share_with_under_four_bonds": 0.062}, "largest_force_left_ev_angstrom": 0.133, "quench_ps": 13.8, "structure_from_learned_potential": {"lattice_angstrom": [[11.782, 0.0, 0.0], [0.0, 11.782, 0.0], [0.0, 0.0, 32.958]], "sites_fractional": [["Ga", 0.9872, 0.9761, 0.445], ["In", 0.2681, 0.2951, 0.4443], ["Ga", 0.9872, 0.4845, 0.4294], ["In", 0.2829, 0.7564, 0.4403], ["Ga", 0.4917, 0.9802, 0.4461], ["In", 0.7665, 0.253, 0.442], ["Ga", 0.5245, 0.5263, 0.4688], ["In", 0.7734, 0.7715, 0.449], ["As", 0.1155, 0.3655, 0.3922], ["As", 0.3821, 0.1287, 0.4068], ["As", 0.1224, 0.8704, 0.4029], ["As", 0.4104, 0.6156, 0.4024], ["As", 0.6053, 0.3742, 0.4088], ["As", 0.8951, 0.1205, 0.4003], ["As", 0.6185, 0.8702, 0.4021], ["As", 0.881, 0.6349, 0.3985], ["Ga", 0.9971, 0.2431, 0.3528], ["In", 0.2505, 0.0056, 0.3584], ["Ga", 0.0053, 0.7527, 0.3558], ["In", 0.2587, 0.5081, 0.3571], ["Ga", 0.5027, 0.25, 0.3595], ["In", 0.7503, 0.0011, 0.3574], ["Ga", 0.5016, 0.7474, 0.3564], ["In", 0.7392, 0.4933, 0.3593], ["As", 0.1151, 0.125, 0.3128], ["As", 0.385, 0.375, 0.3128], ["As", 0.1151, 0.625, 0.3128], ["As", 0.385, 0.875, 0.3128], ["As", 0.6151, 0.125, 0.3128], ["As", 0.885, 0.375, 0.3128], ["As", 0.6151, 0.625, 0.3128], ["As", 0.885, 0.875, 0.3128], ["Ga", 0.0, 0.0, 0.2681], ["In", 0.25, 0.25, 0.2681], ["Ga", 0.0, 0.5, 0.2681], ["In", 0.25, 0.75, 0.2681], ["Ga", 0.5, 0.0, 0.2681], ["In", 0.75, 0.25, 0.2681], ["Ga", 0.5, 0.5, 0.2681], ["In", 0.75, 0.75, 0.2681], ["As", 0.1151, 0.375, 0.2234], ["As", 0.385, 0.125, 0.2234], ["As", 0.1151, 0.875, 0.2234], ["As", 0.385, 0.625, 0.2234], ["As", 0.6151, 0.375, 0.2234], ["As", 0.885, 0.125, 0.2234], ["As", 0.6151, 0.875, 0.2234], ["As", 0.885, 0.625, 0.2234], ["Ga", 0.0, 0.25, 0.1787], ["In", 0.25, 0.0, 0.1787], ["Ga", 0.0, 0.75, 0.1787], ["In", 0.25, 0.5, 0.1787], ["Ga", 0.5, 0.25, 0.1787], ["In", 0.75, 0.0, 0.1787], ["Ga", 0.5, 0.75, 0.1787], ["In", 0.75, 0.5, 0.1787], ["As", 0.1151, 0.125, 0.1341], ["As", 0.385, 0.375, 0.1341], ["As", 0.1151, 0.625, 0.1341], ["As", 0.385, 0.875, 0.1341], ["As", 0.6151, 0.125, 0.1341], ["As", 0.885, 0.375, 0.1341], ["As", 0.6151, 0.625, 0.1341], ["As", 0.885, 0.875, 0.1341], ["Ga", 0.9982, 0.0047, 0.0926], ["In", 0.2515, 0.2517, 0.0862], ["Ga", 0.0001, 0.4966, 0.0896], ["In", 0.2476, 0.7512, 0.0916], ["Ga", 0.5031, 0.004, 0.088], ["In", 0.7558, 0.2423, 0.0907], ["Ga", 0.495, 0.5046, 0.0917], ["In", 0.7503, 0.7464, 0.088], ["As", 0.1016, 0.3696, 0.0401], ["As", 0.4066, 0.1433, 0.0409], ["As", 0.1108, 0.8819, 0.0505], ["As", 0.3675, 0.6148, 0.0472], ["As", 0.626, 0.3852, 0.0518], ["As", 0.8741, 0.1036, 0.046], ["As", 0.6114, 0.867, 0.0416], ["As", 0.8932, 0.6245, 0.0431], ["Ga", 0.9853, 0.2222, 0.0001], ["In", 0.2807, 0.9778, 0.0172], ["Ga", 0.0002, 0.7672, 0.0005], ["In", 0.1878, 0.548, 0.004], ["Ga", 0.5386, 0.2873, 0.9965], ["In", 0.7601, 0.9622, 0.9935], ["Ga", 0.4818, 0.7364, 0.004], ["In", 0.7815, 0.4689, 0.0041], ["O", 0.5996, 0.9452, 0.8605], ["O", 0.1808, 0.1956, 0.6765], ["O", 0.2737, 0.0126, 0.9539], ["O", 0.7079, 0.4965, 0.947], ["O", 0.8312, 0.0917, 0.9521], ["O", 0.8112, 0.5034, 0.763], ["O", 0.8455, 0.6387, 0.6238], ["O", 0.1238, 0.6961, 0.9824], ["O", 0.7518, 0.2538, 0.9026], ["O", 0.8809, 0.8929, 0.4731], ["Si", 0.7895, 0.4498, 0.8076], ["Si", 0.7656, 0.212, 0.9492], ["O", 0.2186, 0.4825, 0.7364], ["O", 0.8788, 0.3122, 0.7013], ["Si", 0.1147, 0.732, 0.6582], ["O", 0.4924, 0.9691, 0.7907], ["O", 0.8418, 0.6453, 0.7029], ["O", 0.1742, 0.66, 0.7817], ["Si", 0.1429, 0.5946, 0.7398], ["La", 0.918, 0.9969, 0.5481], ["La", 0.8957, 0.9453, 0.908], ["O", 0.2477, 0.2174, 0.9233], ["O", 0.691, 0.9139, 0.932], ["O", 0.6193, 0.8454, 0.5969], ["O", 0.2012, 0.419, 0.615], ["O", 0.76, 0.8231, 0.6604], ["O", 0.9357, 0.9529, 0.78], ["O", 0.0526, 0.823, 0.8997], ["Si", 0.2071, 0.1731, 0.8053], ["O", 0.2113, 0.243, 0.8472], ["O", 0.7873, 0.5482, 0.8426], ["La", 0.5373, 0.3321, 0.7484], ["Si", 0.6086, 0.3568, 0.5395], ["O", 0.8708, 0.0511, 0.6121], ["O", 0.161, 0.6736, 0.6998], ["La", 0.8538, 0.4288, 0.8969], ["O", 0.1662, 0.8662, 0.836], ["O", 0.5216, 0.6261, 0.9666], ["O", 0.4665, 0.6438, 0.4996], ["Si", 0.6565, 0.1102, 0.5143], ["O", 0.515, 0.4128, 0.5094], ["O", 0.4819, 0.8119, 0.9134], ["O", 0.8659, 0.4095, 0.4622], ["O", 0.8654, 0.8402, 0.8467], ["O", 0.1144, 0.6319, 0.6223], ["O", 0.4752, 0.0074, 0.9258], ["La", 0.0202, 0.3833, 0.5274], ["Si", 0.7796, 0.0995, 0.6433], ["O", 0.1299, 0.0292, 0.8969], ["O", 0.6598, 0.0207, 0.6428], ["Si", 0.5689, 0.5118, 0.9436], ["O", 0.5022, 0.3997, 0.9602], ["O", 0.5825, 0.3913, 0.5854], ["O", 0.3389, 0.8363, 0.733], ["O", 0.66, 0.4947, 0.6631], ["Si", 0.1587, 0.8955, 0.8837], ["O", 0.2821, 0.8562, 0.9027], ["O", 0.0373, 0.188, 0.5502], ["O", 0.9845, 0.5452, 0.9241], ["O", 0.1677, 0.2494, 0.4933], ["Si", 0.2124, 0.534, 0.4897], ["La", 0.2074, 0.204, 0.6087], ["O", 0.6614, 0.3979, 0.805], ["O", 0.493, 0.5456, 0.7133], ["O", 0.7346, 0.227, 0.6315], ["Si", 0.5727, 0.9178, 0.9081], ["O", 0.0565, 0.047, 0.4889], ["O", 0.9917, 0.4747, 0.5876], ["O", 0.445, 0.446, 0.7919], ["O", 0.2111, 0.2705, 0.7714], ["O", 0.3724, 0.6363, 0.8366], ["O", 0.0248, 0.4543, 0.6638], ["O", 0.9565, 0.1599, 0.7484], ["O", 0.9051, 0.7065, 0.7786], ["Si", 0.8384, 0.1975, 0.7242], ["O", 0.6888, 0.0072, 0.5461], ["Si", 0.525, 0.4853, 0.6701], ["La", 0.8203, 0.423, 0.6446], ["La", 0.3755, 0.4681, 0.5772], ["O", 0.898, 0.8577, 0.9739], ["O", 0.8806, 0.566, 0.5164], ["La", 0.3299, 0.8095, 0.7985], ["O", 0.7152, 0.9363, 0.794], ["O", 0.0134, 0.5452, 0.7413], ["O", 0.215, 0.5167, 0.9427], ["La", 0.2695, 0.4648, 0.8096], ["Si", 0.89, 0.6082, 0.747], ["O", 0.3169, 0.4107, 0.8795], ["O", 0.687, 0.5689, 0.4712], ["Si", 0.089, 0.4913, 0.6233], ["O", 0.5313, 0.8432, 0.669], ["Si", 0.1289, 0.1349, 0.5168], ["O", 0.0803, 0.1334, 0.9673], ["O", 0.65, 0.1986, 0.9746], ["O", 0.6037, 0.2158, 0.5411], ["O", 0.2126, 0.8214, 0.6475], ["Si", 0.4648, 0.7762, 0.5119], ["O", 0.0937, 0.0964, 0.8047], ["O", 0.1999, 0.4861, 0.5358], ["O", 0.8598, 0.3065, 0.9713], ["O", 0.8656, 0.3486, 0.8266], ["O", 0.1007, 0.3748, 0.8973], ["Si", 0.6409, 0.8806, 0.6445], ["Si", 0.6762, 0.8678, 0.5536], ["La", 0.9526, 0.6898, 0.5671], ["O", 0.3783, 0.8471, 0.981], ["O", 0.7745, 0.1541, 0.495], ["Si", 0.4437, 0.0981, 0.7821], ["La", 0.399, 0.7115, 0.686], ["Si", 0.3773, 0.9091, 0.9354], ["O", 0.4443, 0.5504, 0.6367], ["O", 0.5251, 0.1893, 0.8038], ["La", 0.5623, 0.574, 0.8267], ["O", 0.8186, 0.0978, 0.6907], ["O", 0.4134, 0.8578, 0.4732], ["La", 0.0905, 0.3231, 0.7155], ["La", 0.2475, 0.9004, 0.5802], ["O", 0.499, 0.347, 0.6737], ["O", 0.4314, 0.1316, 0.7349], ["O", 0.984, 0.7763, 0.6611], ["O", 0.2216, 0.6698, 0.4889], ["O", 0.8038, 0.821, 0.5519], ["Si", 0.2265, 0.3138, 0.8889], ["Si", 0.8409, 0.9423, 0.8153], ["O", 0.3761, 0.2808, 0.5899], ["O", 0.1148, 0.0007, 0.7326], ["O", 0.8434, 0.0539, 0.8445], ["O", 0.0509, 0.8597, 0.5654], ["O", 0.3087, 0.46, 0.4651], ["Si", 0.1104, 0.5122, 0.9104], ["O", 0.5543, 0.7708, 0.8093], ["O", 0.3098, 0.0432, 0.627], ["O", 0.7351, 0.3962, 0.5236], ["La", 0.7179, 0.1991, 0.828], ["O", 0.7327, 0.2144, 0.7545], ["La", 0.0185, 0.7135, 0.8344], ["Si", 0.027, 0.0472, 0.7649], ["La", 0.5316, 0.2152, 0.6222], ["O", 0.5993, 0.8178, 0.5166], ["Si", 0.8534, 0.7224, 0.6622], ["Si", 0.7859, 0.4946, 0.493], ["Si", 0.5945, 0.8988, 0.8135], ["La", 0.3509, 0.6262, 0.9043], ["O", 0.392, 0.7992, 0.5516], ["O", 0.223, 0.0721, 0.5436], ["O", 0.5357, 0.5371, 0.8963], ["O", 0.5648, 0.0685, 0.4823], ["O", 0.3153, 0.0849, 0.8019], ["O", 0.0838, 0.5008, 0.4727], ["La", 0.2797, 0.0217, 0.6973], ["O", 0.1513, 0.5842, 0.8707], ["Si", 0.18, 0.1033, 0.9358]]}, "structure_after_r2scan": {"lattice_angstrom": [[11.782, 0.0, 0.0], [0.0, 11.782, 0.0], [0.0, 0.0, 32.958]], "sites_fractional": [["Ga", 0.9868, 0.9769, 0.4445], ["In", 0.2709, 0.2977, 0.4443], ["Ga", 0.9887, 0.4859, 0.428], ["In", 0.2821, 0.7586, 0.4403], ["Ga", 0.4923, 0.9801, 0.4452], ["In", 0.7681, 0.2536, 0.4415], ["Ga", 0.5232, 0.5282, 0.4683], ["In", 0.7711, 0.769, 0.4513], ["As", 0.1178, 0.3653, 0.3916], ["As", 0.3829, 0.1299, 0.4067], ["As", 0.1217, 0.8698, 0.4025], ["As", 0.4105, 0.6182, 0.4022], ["As", 0.6051, 0.3726, 0.4086], ["As", 0.8963, 0.1215, 0.3997], ["As", 0.62, 0.8679, 0.4027], ["As", 0.8802, 0.6372, 0.3987], ["Ga", 0.9977, 0.2441, 0.3527], ["In", 0.2505, 0.0057, 0.3588], ["Ga", 0.0046, 0.7526, 0.3558], ["In", 0.2595, 0.5093, 0.3573], ["Ga", 0.5029, 0.2496, 0.3592], ["In", 0.7501, 0.0007, 0.358], ["Ga", 0.5025, 0.7488, 0.3564], ["In", 0.7398, 0.494, 0.3599], ["As", 0.1151, 0.125, 0.3128], ["As", 0.385, 0.375, 0.3128], ["As", 0.1151, 0.625, 0.3128], ["As", 0.385, 0.875, 0.3128], ["As", 0.6151, 0.125, 0.3128], ["As", 0.885, 0.375, 0.3128], ["As", 0.6151, 0.625, 0.3128], ["As", 0.885, 0.875, 0.3128], ["Ga", 0.0, 0.0, 0.2681], ["In", 0.25, 0.25, 0.2681], ["Ga", 0.0, 0.5, 0.2681], ["In", 0.25, 0.75, 0.2681], ["Ga", 0.5, 0.0, 0.2681], ["In", 0.75, 0.25, 0.2681], ["Ga", 0.5, 0.5, 0.2681], ["In", 0.75, 0.75, 0.2681], ["As", 0.1151, 0.375, 0.2234], ["As", 0.385, 0.125, 0.2234], ["As", 0.1151, 0.875, 0.2234], ["As", 0.385, 0.625, 0.2234], ["As", 0.6151, 0.375, 0.2234], ["As", 0.885, 0.125, 0.2234], ["As", 0.6151, 0.875, 0.2234], ["As", 0.885, 0.625, 0.2234], ["Ga", 0.0, 0.25, 0.1787], ["In", 0.25, 0.0, 0.1787], ["Ga", 0.0, 0.75, 0.1787], ["In", 0.25, 0.5, 0.1787], ["Ga", 0.5, 0.25, 0.1787], ["In", 0.75, 0.0, 0.1787], ["Ga", 0.5, 0.75, 0.1787], ["In", 0.75, 0.5, 0.1787], ["As", 0.1151, 0.125, 0.1341], ["As", 0.385, 0.375, 0.1341], ["As", 0.1151, 0.625, 0.1341], ["As", 0.385, 0.875, 0.1341], ["As", 0.6151, 0.125, 0.1341], ["As", 0.885, 0.375, 0.1341], ["As", 0.6151, 0.625, 0.1341], ["As", 0.885, 0.875, 0.1341], ["Ga", 0.9961, 0.0065, 0.0925], ["In", 0.2495, 0.2532, 0.0859], ["Ga", 0.9987, 0.4971, 0.0894], ["In", 0.2463, 0.7522, 0.0914], ["Ga", 0.5027, 0.0039, 0.0878], ["In", 0.7531, 0.2451, 0.0905], ["Ga", 0.4938, 0.5056, 0.0911], ["In", 0.7482, 0.7482, 0.0878], ["As", 0.0975, 0.3686, 0.04], ["As", 0.4057, 0.1446, 0.0411], ["As", 0.1078, 0.8829, 0.0507], ["As", 0.363, 0.6129, 0.047], ["As", 0.6229, 0.3857, 0.051], ["As", 0.8701, 0.1047, 0.0462], ["As", 0.6072, 0.8663, 0.0413], ["As", 0.8905, 0.6249, 0.0435], ["Ga", 0.9802, 0.2213, 0.9994], ["In", 0.2767, 0.9801, 0.0176], ["Ga", 0.9956, 0.7695, 0.0008], ["In", 0.1813, 0.5492, 0.0042], ["Ga", 0.5349, 0.2842, 0.9959], ["In", 0.7552, 0.9664, 0.9933], ["Ga", 0.4759, 0.7356, 0.0037], ["In", 0.7806, 0.4681, 0.0038], ["O", 0.5961, 0.9374, 0.8607], ["O", 0.1787, 0.195, 0.6756], ["O", 0.2716, 0.0154, 0.9546], ["O", 0.7019, 0.4999, 0.9481], ["O", 0.8308, 0.094, 0.9516], ["O", 0.8074, 0.506, 0.7616], ["O", 0.8489, 0.641, 0.6224], ["O", 0.1204, 0.6992, 0.9836], ["O", 0.7473, 0.2574, 0.9026], ["O", 0.8808, 0.8935, 0.4722], ["Si", 0.783, 0.4526, 0.806], ["Si", 0.763, 0.2132, 0.9487], ["O", 0.2152, 0.4809, 0.7362], ["O", 0.8766, 0.3126, 0.7009], ["Si", 0.1161, 0.731, 0.657], ["O", 0.4843, 0.9689, 0.7924], ["O", 0.8397, 0.6473, 0.7014], ["O", 0.17, 0.6603, 0.7805], ["Si", 0.1407, 0.5939, 0.7384], ["La", 0.9187, 0.9982, 0.547], ["La", 0.8872, 0.9409, 0.9076], ["O", 0.2432, 0.2202, 0.9243], ["O", 0.6848, 0.9154, 0.9331], ["O", 0.6224, 0.8445, 0.5953], ["O", 0.2024, 0.4194, 0.6132], ["O", 0.7638, 0.8264, 0.6587], ["O", 0.9312, 0.9521, 0.7807], ["O", 0.048, 0.8255, 0.8991], ["Si", 0.2, 0.1743, 0.8063], ["O", 0.2027, 0.2452, 0.8481], ["O", 0.776, 0.5503, 0.8412], ["La", 0.5285, 0.33, 0.7471], ["Si", 0.6098, 0.3577, 0.5378], ["O", 0.8737, 0.0526, 0.611], ["O", 0.1623, 0.6717, 0.6984], ["La", 0.8429, 0.435, 0.8959], ["O", 0.166, 0.8691, 0.8362], ["O", 0.511, 0.6239, 0.9666], ["O", 0.4661, 0.6441, 0.4998], ["Si", 0.6576, 0.1103, 0.5129], ["O", 0.5149, 0.4134, 0.5082], ["O", 0.4769, 0.8109, 0.9154], ["O", 0.8662, 0.411, 0.4602], ["O", 0.8573, 0.8377, 0.8462], ["O", 0.1144, 0.6315, 0.621], ["O", 0.4704, 0.0076, 0.9249], ["La", 0.0211, 0.3837, 0.526], ["Si", 0.781, 0.1006, 0.6418], ["O", 0.1287, 0.0311, 0.8971], ["O", 0.6613, 0.0218, 0.6405], ["Si", 0.5628, 0.5112, 0.9437], ["O", 0.4992, 0.3976, 0.9604], ["O", 0.5851, 0.3925, 0.5837], ["O", 0.3386, 0.8343, 0.7317], ["O", 0.6605, 0.499, 0.6616], ["Si", 0.1555, 0.8973, 0.884], ["O", 0.2767, 0.8559, 0.9042], ["O", 0.0393, 0.1898, 0.5495], ["O", 0.9753, 0.5442, 0.9257], ["O", 0.1676, 0.2509, 0.492], ["Si", 0.2125, 0.5356, 0.4887], ["La", 0.2089, 0.206, 0.608], ["O", 0.6557, 0.3988, 0.8027], ["O", 0.4922, 0.543, 0.712], ["O", 0.7368, 0.2281, 0.63], ["Si", 0.5676, 0.9161, 0.9084], ["O", 0.0562, 0.0487, 0.4881], ["O", 0.9927, 0.4745, 0.5859], ["O", 0.4368, 0.4442, 0.7915], ["O", 0.2045, 0.2714, 0.7723], ["O", 0.3646, 0.6358, 0.8369], ["O", 0.026, 0.4521, 0.6622], ["O", 0.9514, 0.1587, 0.7483], ["O", 0.9032, 0.7073, 0.7772], ["Si", 0.8351, 0.1973, 0.7231], ["O", 0.6885, 0.0075, 0.5448], ["Si", 0.5263, 0.4844, 0.6686], ["La", 0.8206, 0.4248, 0.644], ["La", 0.3778, 0.4681, 0.5754], ["O", 0.8922, 0.8591, 0.9752], ["O", 0.8801, 0.5684, 0.5143], ["La", 0.3261, 0.8082, 0.7971], ["O", 0.7082, 0.9342, 0.7932], ["O", 0.0106, 0.5458, 0.7396], ["O", 0.2051, 0.521, 0.9428], ["La", 0.2608, 0.4625, 0.8095], ["Si", 0.8875, 0.6092, 0.7454], ["O", 0.3094, 0.4129, 0.8806], ["O", 0.6869, 0.5715, 0.4702], ["Si", 0.0896, 0.4907, 0.6217], ["O", 0.5359, 0.8442, 0.6678], ["Si", 0.1298, 0.1364, 0.5159], ["O", 0.0783, 0.1327, 0.9683], ["O", 0.6486, 0.1967, 0.9749], ["O", 0.6052, 0.2166, 0.5394], ["O", 0.2139, 0.8208, 0.6462], ["Si", 0.4661, 0.777, 0.5112], ["O", 0.0864, 0.098, 0.8056], ["O", 0.2001, 0.487, 0.5345], ["O", 0.8549, 0.3078, 0.9717], ["O", 0.8602, 0.3533, 0.8257], ["O", 0.0932, 0.375, 0.8986], ["Si", 0.6444, 0.8817, 0.6426], ["Si", 0.6779, 0.8679, 0.5518], ["La", 0.9544, 0.6908, 0.5656], ["O", 0.3745, 0.8503, 0.9822], ["O", 0.7765, 0.1528, 0.4938], ["Si", 0.437, 0.0985, 0.7835], ["La", 0.4046, 0.7117, 0.6848], ["Si", 0.3733, 0.9093, 0.9359], ["O", 0.4442, 0.5493, 0.6356], ["O", 0.5214, 0.1886, 0.8044], ["La", 0.5547, 0.5713, 0.8258], ["O", 0.817, 0.0979, 0.6894], ["O", 0.414, 0.8575, 0.4725], ["La", 0.0879, 0.3221, 0.7148], ["La", 0.2492, 0.9031, 0.5793], ["O", 0.5033, 0.3455, 0.6722], ["O", 0.4231, 0.13, 0.7362], ["O", 0.9866, 0.7771, 0.6611], ["O", 0.2208, 0.6716, 0.4886], ["O", 0.8055, 0.8211, 0.5494], ["Si", 0.2191, 0.3156, 0.8897], ["Si", 0.8334, 0.9407, 0.8149], ["O", 0.3782, 0.2815, 0.5885], ["O", 0.1126, 0.0001, 0.7341], ["O", 0.8341, 0.0515, 0.8445], ["O", 0.0521, 0.8614, 0.5643], ["O", 0.3102, 0.4632, 0.4642], ["Si", 0.1005, 0.513, 0.9104], ["O", 0.5468, 0.7688, 0.8077], ["O", 0.3115, 0.0456, 0.6262], ["O", 0.7355, 0.3964, 0.521], ["La", 0.715, 0.2011, 0.8264], ["O", 0.7283, 0.2135, 0.7532], ["La", 0.0175, 0.7192, 0.832], ["Si", 0.0222, 0.0472, 0.7655], ["La", 0.5344, 0.2135, 0.6195], ["O", 0.6014, 0.8177, 0.5147], ["Si", 0.8556, 0.7244, 0.6609], ["Si", 0.7868, 0.4957, 0.491], ["Si", 0.588, 0.8965, 0.8131], ["La", 0.3446, 0.6234, 0.904], ["O", 0.3957, 0.8023, 0.5511], ["O", 0.225, 0.0737, 0.5422], ["O", 0.5314, 0.5349, 0.8963], ["O", 0.5648, 0.0699, 0.481], ["O", 0.3098, 0.0882, 0.8042], ["O", 0.085, 0.502, 0.4713], ["La", 0.2743, 0.0214, 0.6963], ["O", 0.1384, 0.583, 0.87], ["Si", 0.1772, 0.1047, 0.9362]]}, "definitions": "The barrier for holes is the channel's valence edge less the insulator's, and that for electrons is the insulator's conduction edge less the channel's. By our own rule, the glass's valence edge passes over one filled level for every 20 anions, which in oxides usually puts it 0.2 to 0.7 eV under the highest, and with nitrogen can put it further. Its conduction edge passes over up to as many empty levels that are spread over fewer than ten atoms.", "run_times": ["r²SCAN and HSE06 on the channel's crystal in our DFT code (8 atoms): 279 s on 16 vCPUs (AMD EPYC).", "melt, quench and vibrations of the glass with PET-MAD, 6 runs (112 atoms): 1,949 to 2,708 s each on 4 vCPUs (AMD EPYC).", "r²SCAN relaxation of the glass in our DFT code, 6 runs (112 atoms): 209 to 543 s each on 16 vCPUs (AMD EPYC).", "levels of the glass in our DFT code, once with HSE06 and twice with dielectric-dependent PBE0, 6 runs (112 atoms): 307 to 638 s each on 16 vCPUs (AMD EPYC).", "melt and quench of the insulator on the channel with PET-MAD, 10 runs (240 atoms): 573 to 1,141 s each on 16 vCPUs (AMD EPYC, Intel Xeon).", "r²SCAN relaxation of the stack in our DFT code, 10 runs (240 atoms): 208 to 1,021 s each on 16 vCPUs (AMD EPYC, Intel Xeon)."]}